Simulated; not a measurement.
{"formula": "Sr3Au2Ga4", "space_group": "C2/m", "property": "orbital make-up of the electronic states", "method": {"name": "r²SCAN, with Löwdin's projections of the states", "program": "our DFT code", "known_error": "In our tests on 61 crystals, our DFT code and VASP agreed within 0.05 eV on a centre and 1 point on a share nine times in ten, but another choice of orbitals often changes a share by 10 to 60% of itself, and typically moves a centre by 0.1 eV, or by 0.3 for an early metal's d and 0.7 for a metal's p."}, "notes": ["Our DFT code projects the states on free atoms' orbitals, made orthogonal by Löwdin's method, and our own script averages over energy, so counts and shares are approximate.", "A shell's centre is the mean energy of the middle 80% of its filled states, over all its element's atoms, and its marks are the means around their 10% and 90% points. Its count includes its share of the bonds, so a formally empty shell has one too.", "Energies are from the Fermi level, and states are counted down to −12 eV, or −17 for Ga 4s and Ga 4p. A shell may have gaps between its marks, so its centre is a mean and needn't be a level. Weight in a distant band can pull a mark far out, and the centre too.", "Densities of states are of both spins, and are converged to about 5%, except beside narrow peaks and in dips. Those at the Fermi level are averaged over about 0.1 eV, so beside a steep edge they take in its tail.", "The rest of the states lies in shells that aren't named, such as most elements' outer s, or in no orbital, as between the atoms. Most metals' empty p shells aren't projected on, so their neighbours' counts and shares take in part of that weight.", "The empty d shell of Sr is projected on for the shares, and not for the counts.", "The d shell of Sr is wide enough to take in part of the neighbours' states, so its weight at the Fermi level can be too high.", "These states are calculated without spin–orbit coupling, which would split Au 5d."], "structure": {"cell": {"a": 11.804, "b": 4.417, "c": 8.99, "beta": 102.82}, "sites": [["Sr", "2a", 0, 0, 0], ["Sr", "4i", 0.3279, 0, 0.336], ["Au", "4i", 0.3891, 0, 0.7237], ["Ga", "4i", 0.0482, 0, 0.3862], ["Ga", "4i", 0.2726, 0, 0.9418]], "relaxed_in": "r²SCAN", "starting_structure": "a calculated one from the Alexandria database"}, "values": {"filled_shells": {"Au 5d": {"electrons_per_atom": 9.7, "centre_eV": -4.8, "lower_mark_eV": -5.5, "upper_mark_eV": -4.2}, "Ga 4s": {"electrons_per_atom": 1.4, "centre_eV": -6.27, "lower_mark_eV": -8.2, "upper_mark_eV": -2.0}, "Ga 4p": {"electrons_per_atom": 2.6, "centre_eV": -2.16, "lower_mark_eV": -5.9, "upper_mark_eV": -0.3}}, "states_at_the_fermi_level_per_eV_per_atom": 0.46, "mean_states_per_eV_per_atom_in_ranges_from_the_fermi_level": {"−1.5 to 0 eV": 0.51, "−0.3 to 0 eV": 0.51, "0 to 0.3 eV": 0.56, "0 to 1.5 eV": 0.48}, "shares_at_the_fermi_level_percent": {"Ga 4p": 58, "Sr 4d": 27, "Au 5d": 4, "Ga 4s": 3, "the rest": 9}, "states_at_the_fermi_level_per_eV_per_atom_of_its_element": {"Sr 4d": 0.37, "Au 5d": 0.085, "Ga 4s": 0.031, "Ga 4p": 0.6}}, "ground_state": {"method": "r²SCAN", "program": "our DFT code", "energy_above_hull_meV_per_atom": 23, "magnetic_order": "none"}, "notes_on_the_results": {"notes": ["Within 1.5 eV of the Fermi level the density of states, per eV and atom and averaged over about 0.1 eV, is highest (0.61) at +0.25 eV. Within 1.5 eV of the Fermi level it is lowest (0.34) at +1.10 eV."]}, "run_times": {"this_property": ["Our DFT code, r²SCAN single point with density of states, 2 runs (9 atoms, 324 k-points, 2,048-point k-mesh for the density of states): 49 to 54 s each on 16 vCPUs (AMD EPYC).", "Of these, the runs added for the analysis of the shells (methods run: r²SCAN) used 14 vCPU-minutes.", "Of these, the runs added for the analysis of the Fermi level (methods run: r²SCAN) used 13 vCPU-minutes.", "A calculation may also rest on runs that weren't added for it."]}}